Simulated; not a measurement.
{"series": "Loss of Br from MBr3 as a radical, in the gas", "what_changes": "the central atom, M", "about": "These values are gathered from the members' own records, and the series may have further members that aren't given here. A pair of members is compared in the methods that have both. The methods disagree on it if two put it in opposite orders, each by more than any stated margin, and it's otherwise too close to tell if one is within that margin. Signs are counted likewise. A percentage is null where the mean size is within the margin. Agreement between methods doesn't show that they're right.", "quantities": [{"quantity": "the reaction's enthalpy at 298 K, in kJ/mol", "methods_and_checks": [{"for": ["ScBr3", "YBr3", "LaBr3", "LuBr3", "TiBr3", "ZrBr3", "HfBr3", "VBr3", "NbBr3", "CrBr3", "MoBr3", "WBr3", "MnBr3", "ReBr3", "RuBr3", "CoBr3", "RhBr3", "IrBr3", "PtBr3"], "about": "Single points, in Gaussian bases, on PBE0-D3(BJ) structures, with shared vibrational and spin–orbit terms. CCSD(T) is in a triple-zeta basis, with MP2's correction to quadruple zeta. A member may never have been made. The check that follows covers only the members that are marked as within it. On 30 measured transition metals' bond enthalpies (nearly all to F, Cl or methyl, and none of them to Zr or Hf), ωB97M-V is off by a mean of 18 kJ/mol (4.8%), and passes the marks that were set beforehand."}, {"for": ["BBr3", "AlBr3", "GaBr3", "InBr3", "CBr3", "SiBr3", "GeBr3", "SnBr3", "PbBr3", "NBr3", "PBr3", "AsBr3", "SbBr3", "BiBr3"], "about": "Single points, in Gaussian bases, on PBE0-D3(BJ) structures, with shared vibrational and spin–orbit terms. CCSD(T) is in a triple-zeta basis, with MP2's correction to quadruple zeta. A member may never have been made. The check that follows covers only the members that are marked as within it. On 36 measured main-group bond enthalpies (nearly all to H, halogens or alkyls, and none of them to Ga or In), ωB97M-V is off by a mean of 10 kJ/mol (3.1%), and passes the marks that were set beforehand."}], "members": [{"member": "ScBr3", "note": "ωB97M-V's reaction energy is 49 kJ/mol below CCSD(T)'s 474 (both electronic), so the main value is unsure. The DFT code warned of ScBr2 in CCSD(T) (reference not lowest), so that method's value is less sure.", "ωB97M-V": 407.7, "PBE0-D3(BJ)": 422.6, "r²SCAN-D4": 435.8, "ωB97M(2)": 426.7, "CCSD(T)": 456.8}, {"member": "YBr3", "ωB97M-V": 446.3, "PBE0-D3(BJ)": 445.6, "r²SCAN-D4": 453.2, "ωB97M(2)": 445.0, "CCSD(T)": 450.8}, {"member": "LaBr3", "ωB97M-V": 454.1, "PBE0-D3(BJ)": 449.8, "r²SCAN-D4": 454.2, "ωB97M(2)": 453.5, "CCSD(T)": 449.2}, {"member": "LuBr3", "ωB97M-V": 437.1, "PBE0-D3(BJ)": 435.5, "r²SCAN-D4": 446.7, "ωB97M(2)": 432.0, "CCSD(T)": 438.9}, {"member": "TiBr3", "note": "It's within the check. ωB97M-V's reaction energy is 29 kJ/mol below CCSD(T)'s 388 (both electronic), so the main value is unsure.", "ωB97M-V": 342.2, "PBE0-D3(BJ)": 362.9, "r²SCAN-D4": 386.3, "ωB97M(2)": 366.2, "CCSD(T)": 370.9}, {"member": "ZrBr3", "note": "In ωB97M-V the broken-symmetry singlet (a mixture of spins, with ⟨S²⟩ = 0.87 in ωB97M-V) of ZrBr2 is only 9 kJ/mol higher, which is too little to be sure of its spin.", "ωB97M-V": 433.0, "PBE0-D3(BJ)": 438.6, "r²SCAN-D4": 445.7, "ωB97M(2)": 443.4, "CCSD(T)": 445.3}, {"member": "HfBr3", "note": "In ωB97M-V, HfBr2 is a mixture of spins (⟨S²⟩ is 0.24, against 0.00 for a pure singlet), and its energy isn't corrected for that.", "ωB97M-V": 412.7, "PBE0-D3(BJ)": 440.0, "r²SCAN-D4": 455.7, "ωB97M(2)": 434.3, "CCSD(T)": 425.1}, {"member": "VBr3", "note": "It's within the check. The DFT code warned of VBr3 in ωB97M-V (unstable start), so that method's value is less sure. The DFT code warned of VBr3 in CCSD(T) (reference not lowest), so that method's value is less sure. The DFT code warned of VBr2 in CCSD(T) (reference not lowest), so that method's value is less sure. Its own record has more doubts.", "ωB97M-V": 255.2, "PBE0-D3(BJ)": 276.3, "r²SCAN-D4": 304.0, "ωB97M(2)": 283.6, "CCSD(T)": 278.0}, {"member": "NbBr3", "ωB97M-V": 345.9, "PBE0-D3(BJ)": 354.6, "r²SCAN-D4": 363.8, "ωB97M(2)": 353.0, "CCSD(T)": 350.4}, {"member": "CrBr3", "note": "It's within the check. ωB97M-V's reaction energy is 28 kJ/mol below CCSD(T)'s 244 (both electronic), so the main value is unsure. The DFT code warned of CrBr3 in CCSD(T) (reference not lowest), so that method's value is less sure.", "ωB97M-V": 198.4, "PBE0-D3(BJ)": 224.5, "r²SCAN-D4": 257.7, "ωB97M(2)": 234.5, "CCSD(T)": 226.4}, {"member": "MoBr3", "note": "It's within the check.", "ωB97M-V": 307.6, "PBE0-D3(BJ)": 321.4, "r²SCAN-D4": 331.1, "ωB97M(2)": 325.4, "CCSD(T)": 319.7}, {"member": "WBr3", "note": "It's within the check. In ωB97M-V the triplet of WBr2 is only 19 kJ/mol higher, which is too little to be sure of its spin.", "ωB97M-V": 354.2, "PBE0-D3(BJ)": 363.6, "r²SCAN-D4": 370.9, "ωB97M(2)": 367.7, "CCSD(T)": 361.2}, {"member": "MnBr3", "note": "It's within the check. CCSD(T) is unsure for MnBr3, whose T1 diagnostic is 0.041.", "ωB97M-V": 95.1, "PBE0-D3(BJ)": 121.5, "r²SCAN-D4": 167.2, "ωB97M(2)": 116.1, "CCSD(T)": 104.3}, {"member": "ReBr3", "note": "It's within the check.", "ωB97M-V": 249.6, "PBE0-D3(BJ)": 262.9, "r²SCAN-D4": 277.7, "ωB97M(2)": 263.2, "CCSD(T)": 250.2}, {"member": "RuBr3", "note": "RuBr2 has a degenerate ground state, whose spin–orbit lowering (about 12 kJ/mol to first order) is treated only roughly, and may be missed in part or wholly. Every method shares that error. The DFT code warned of RuBr3 in CCSD(T) (reference not lowest), so that method's value is less sure.", "ωB97M-V": 175.1, "PBE0-D3(BJ)": 201.0, "r²SCAN-D4": 234.4, "ωB97M(2)": 202.5, "CCSD(T)": 193.1}, {"member": "CoBr3", "note": "It's within the check. ωB97M-V's reaction energy is 44 kJ/mol below CCSD(T)'s 161 (both electronic), so the main value is unsure. CCSD(T) is unsure for CoBr3, whose T1 diagnostic is 0.051.", "ωB97M-V": 95.1, "PBE0-D3(BJ)": 138.7, "r²SCAN-D4": 197.0, "ωB97M(2)": 148.6, "CCSD(T)": 139.4}, {"member": "RhBr3", "note": "ωB97M-V's reaction energy is 30 kJ/mol below CCSD(T)'s 203 (both electronic), so the main value is unsure. The methods disagree on the spin of RhBr3: the triplet is lower in PBE0-D3(BJ) and r²SCAN-D4. Every value is for the singlet. The methods disagree on the spin of RhBr3: the quintet is lower in r²SCAN-D4. Every value is for the singlet. The DFT code warned of RhBr2 in CCSD(T) (reference not lowest), so that method's value is less sure.", "ωB97M-V": 154.8, "PBE0-D3(BJ)": 172.5, "r²SCAN-D4": 201.5, "ωB97M(2)": 194.0, "CCSD(T)": 184.7}, {"member": "IrBr3", "note": "In ωB97M-V the singlet of IrBr3 is only 19 kJ/mol higher, which is too little to be sure of its spin. IrBr2 has a degenerate ground state, whose spin–orbit lowering (about 44 kJ/mol to first order) is treated only roughly, and may be missed in part or wholly. Every method shares that error. The DFT code warned of IrBr3 in CCSD(T) (reference not lowest), so that method's value is less sure.", "ωB97M-V": 176.4, "PBE0-D3(BJ)": 208.5, "r²SCAN-D4": 223.5, "ωB97M(2)": 210.0, "CCSD(T)": 196.1}, {"member": "PtBr3", "note": "PtBr2 has a degenerate ground state, whose spin–orbit lowering (about 11 kJ/mol to first order) is treated only roughly, and may be missed in part or wholly. Every method shares that error. The DFT code warned of PtBr2 in CCSD(T) (reference not lowest), so that method's value is less sure.", "ωB97M-V": 134.6, "PBE0-D3(BJ)": 157.5, "r²SCAN-D4": 165.2, "ωB97M(2)": 154.8, "CCSD(T)": 146.8}, {"member": "BBr3", "ωB97M-V": 410.6, "PBE0-D3(BJ)": 405.6, "r²SCAN-D4": 397.9, "ωB97M(2)": 415.6, "CCSD(T)": 409.3}, {"member": "AlBr3", "ωB97M-V": 403.1, "PBE0-D3(BJ)": 395.5, "r²SCAN-D4": 399.0, "ωB97M(2)": 407.5, "CCSD(T)": 408.6}, {"member": "GaBr3", "ωB97M-V": 327.6, "PBE0-D3(BJ)": 332.9, "r²SCAN-D4": 334.1, "ωB97M(2)": 342.6, "CCSD(T)": 344.1}, {"member": "InBr3", "ωB97M-V": 300.7, "PBE0-D3(BJ)": 301.2, "r²SCAN-D4": 302.1, "ωB97M(2)": 310.7, "CCSD(T)": 306.2}, {"member": "CBr3", "note": "It's within the check. The DFT code warned of CBr2 in r²SCAN-D4 (unstable start), so that method's value is less sure.", "ωB97M-V": 217.4, "PBE0-D3(BJ)": 244.9, "r²SCAN-D4": 239.0, "ωB97M(2)": 227.7, "CCSD(T)": 217.0}, {"member": "SiBr3", "note": "It's within the check.", "ωB97M-V": 193.1, "PBE0-D3(BJ)": 228.6, "r²SCAN-D4": 240.2, "ωB97M(2)": 204.2, "CCSD(T)": 205.7}, {"member": "GeBr3", "note": "It's within the check.", "ωB97M-V": 132.3, "PBE0-D3(BJ)": 154.9, "r²SCAN-D4": 163.3, "ωB97M(2)": 139.4, "CCSD(T)": 132.0}, {"member": "SnBr3", "note": "It's within the check.", "ωB97M-V": 134.1, "PBE0-D3(BJ)": 150.4, "r²SCAN-D4": 159.5, "ωB97M(2)": 137.0, "CCSD(T)": 128.9}, {"member": "PbBr3", "note": "It's within the check.", "ωB97M-V": 71.5, "PBE0-D3(BJ)": 92.6, "r²SCAN-D4": 102.1, "ωB97M(2)": 73.6, "CCSD(T)": 69.6}, {"member": "NBr3", "ωB97M-V": 108.0, "PBE0-D3(BJ)": 105.2, "r²SCAN-D4": 101.4, "ωB97M(2)": 119.7, "CCSD(T)": 117.1}, {"member": "PBr3", "note": "It's within the check.", "ωB97M-V": 245.1, "PBE0-D3(BJ)": 249.3, "r²SCAN-D4": 249.1, "ωB97M(2)": 251.5, "CCSD(T)": 245.2}, {"member": "AsBr3", "note": "It's within the check.", "ωB97M-V": 233.6, "PBE0-D3(BJ)": 247.8, "r²SCAN-D4": 249.0, "ωB97M(2)": 245.7, "CCSD(T)": 239.8}, {"member": "SbBr3", "note": "It's within the check.", "ωB97M-V": 255.3, "PBE0-D3(BJ)": 269.2, "r²SCAN-D4": 271.1, "ωB97M(2)": 268.0, "CCSD(T)": 263.1}, {"member": "BiBr3", "ωB97M-V": 230.9, "PBE0-D3(BJ)": 248.0, "r²SCAN-D4": 251.3, "ωB97M(2)": 244.1, "CCSD(T)": 241.2}], "agreement": {"margin": 4.0, "all methods": {"on_each_member's_sign": {"agree": 33, "disagree": 0}, "on_each_pair's_order": {"agree": 479, "disagree": 23, "too_close_to_tell": 26}}, "PBE0-D3(BJ) against ωB97M-V": {"on_each_member's_sign": {"agree": 33, "disagree": 0}, "on_each_pair's_order": {"agree": 507, "disagree": 4, "too_close_to_tell": 17}, "mean_difference": 14.7, "mean_absolute_difference_as_percent_of_the_mean_size": 6.1, "mean_absolute_difference_in_changes_between_members_as_percent_of_their_mean_size": 10.6}, "r²SCAN-D4 against ωB97M-V": {"on_each_member's_sign": {"agree": 33, "disagree": 0}, "on_each_pair's_order": {"agree": 491, "disagree": 14, "too_close_to_tell": 23}, "mean_difference": 27.0, "mean_absolute_difference_as_percent_of_the_mean_size": 10.7, "mean_absolute_difference_in_changes_between_members_as_percent_of_their_mean_size": 19.8}, "ωB97M(2) against ωB97M-V": {"on_each_member's_sign": {"agree": 33, "disagree": 0}, "on_each_pair's_order": {"agree": 507, "disagree": 6, "too_close_to_tell": 15}, "mean_difference": 15.3, "mean_absolute_difference_as_percent_of_the_mean_size": 5.9, "mean_absolute_difference_in_changes_between_members_as_percent_of_their_mean_size": 10.1}, "CCSD(T) against ωB97M-V": {"on_each_member's_sign": {"agree": 33, "disagree": 0}, "on_each_pair's_order": {"agree": 503, "disagree": 11, "too_close_to_tell": 14}, "mean_difference": 11.4, "mean_absolute_difference_as_percent_of_the_mean_size": 4.6, "mean_absolute_difference_in_changes_between_members_as_percent_of_their_mean_size": 10.1}}}, {"quantity": "the length of the bond that breaks, in Å", "methods_and_checks": ["Relaxed in PBE0-D3(BJ), in the DFT code. On 33 measured gas-phase bond lengths, PBE0-D3(BJ) is off by a mean of 0.009 Å (0.5%), and passes the marks that were set beforehand."], "members": [{"member": "ScBr3", "PBE0-D3(BJ)": 2.417}, {"member": "YBr3", "PBE0-D3(BJ)": 2.58}, {"member": "LaBr3", "PBE0-D3(BJ)": 2.726}, {"member": "LuBr3", "PBE0-D3(BJ)": 2.537}, {"member": "TiBr3", "PBE0-D3(BJ)": 2.337}, {"member": "ZrBr3", "PBE0-D3(BJ)": 2.473}, {"member": "HfBr3", "PBE0-D3(BJ)": 2.453}, {"member": "VBr3", "PBE0-D3(BJ)": 2.301}, {"member": "NbBr3", "PBE0-D3(BJ)": 2.427}, {"member": "CrBr3", "PBE0-D3(BJ)": 2.269}, {"member": "MoBr3", "PBE0-D3(BJ)": 2.381}, {"member": "WBr3", "PBE0-D3(BJ)": 2.38}, {"member": "MnBr3", "PBE0-D3(BJ)": 2.289}, {"member": "ReBr3", "PBE0-D3(BJ)": 2.383}, {"member": "RuBr3", "PBE0-D3(BJ)": 2.34}, {"member": "CoBr3", "PBE0-D3(BJ)": 2.223}, {"member": "RhBr3", "PBE0-D3(BJ)": 2.287}, {"member": "IrBr3", "PBE0-D3(BJ)": 2.311}, {"member": "PtBr3", "PBE0-D3(BJ)": 2.322}, {"member": "BBr3", "PBE0-D3(BJ)": 1.894}, {"member": "AlBr3", "PBE0-D3(BJ)": 2.225}, {"member": "GaBr3", "PBE0-D3(BJ)": 2.251}, {"member": "InBr3", "PBE0-D3(BJ)": 2.436}, {"member": "CBr3", "PBE0-D3(BJ)": 1.862}, {"member": "SiBr3", "PBE0-D3(BJ)": 2.213}, {"member": "GeBr3", "PBE0-D3(BJ)": 2.312}, {"member": "SnBr3", "PBE0-D3(BJ)": 2.489}, {"member": "PbBr3", "PBE0-D3(BJ)": 2.597}, {"member": "NBr3", "PBE0-D3(BJ)": 1.905}, {"member": "PBr3", "PBE0-D3(BJ)": 2.221}, {"member": "AsBr3", "PBE0-D3(BJ)": 2.331}, {"member": "SbBr3", "PBE0-D3(BJ)": 2.494}, {"member": "BiBr3", "PBE0-D3(BJ)": 2.577}]}]}